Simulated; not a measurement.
{"formula": "LuWO4Cl", "space_group": "P-1", "property": "infrared spectrum", "method": {"name": "r²SCAN, from the harmonic vibrations at Γ and the Born charges", "program": "dft", "known_error": "In our tests of r²SCAN on 200 measured infrared and Raman lines of 41 crystals, half of the frequencies were within 1.6% and nine in ten within 7%, soft ones worst, but no intensity was compared with a measurement."}, "notes": ["By symmetry, the optical modes are 21Ag, seen in Raman spectra alone; and 18Au, seen in infrared spectra alone.", "Only a few kinds of bond are examined in naming a mode's motion, so it may also stretch others.", "The lines are at their harmonic, transverse frequencies. Stability away from Γ wasn't calculated. Intensities are areas, averaged over directions and for a mole of the formula as it's written. A relative one has the largest as 100, and is null where symmetry forbids the line. Only the main shares of the kinetic energy are given.", "The values leave out spin–orbit coupling.", "The remaining notes are on the crystal's structure and ground state.", "In a wide-gap oxide of Ti, V, Nb, Ta, Mo or W, the gap in r²SCAN is typically 0 to 15% below the measured edge of absorption, by our tests."], "caution": "Some of these results are doubtful; see the notes after them.", "structure": {"cell": {"a": 5.891, "b": 6.51, "c": 6.862, "alpha": 73.56, "beta": 76.96, "gamma": 70.64}, "sites": [["Lu", "2i", 0.2422, 0.2008, 0.3679], ["W", "2i", 0.3814, 0.3561, 0.7644], ["O", "2i", 0.0909, 0.5218, 0.701], ["O", "2i", 0.3594, 0.252, 0.0319], ["O", "2i", 0.4182, 0.4749, 0.3116], ["O", "2i", 0.4746, 0.1294, 0.6313], ["Cl", "2i", -0.0015, 0.0329, 0.7293]], "relaxed_in": "r²SCAN", "starting_structure": "a calculated one from the Materials Project"}, "values": {"infrared_active_lines": 18, "strongest_line_cm-1": 910, "its_intensity_km_per_mol": 1274, "total_intensity_km_per_mol": 4925, "highest_polar_longitudinal_frequency_cm-1": 1008, "lines": [{"frequency_cm-1": 62, "symmetry": "Ag", "relative_intensity": null, "raman_active": true, "kinetic_energy": "Cl 40%, Lu 28%, O 20%"}, {"frequency_cm-1": 78, "symmetry": "Ag", "relative_intensity": null, "raman_active": true, "kinetic_energy": "W 60%, O 26%", "motion": "shifts WO₄ groups"}, {"frequency_cm-1": 87, "symmetry": "Ag", "relative_intensity": null, "raman_active": true, "kinetic_energy": "Lu 41%, Cl 34%, O 19%"}, {"frequency_cm-1": 87, "symmetry": "Au", "relative_intensity": 0, "raman_active": false, "kinetic_energy": "Cl 63%, O 20%"}, {"frequency_cm-1": 92, "symmetry": "Ag", "relative_intensity": null, "raman_active": true, "kinetic_energy": "W 39%, O 32%, Lu 17%"}, {"frequency_cm-1": 100, "symmetry": "Ag", "relative_intensity": null, "raman_active": true, "kinetic_energy": "Lu 38%, W 32%, O 21%"}, {"frequency_cm-1": 115, "symmetry": "Ag", "relative_intensity": null, "raman_active": true, "kinetic_energy": "O 39%, Lu 35%"}, {"frequency_cm-1": 120, "symmetry": "Au", "relative_intensity": 4, "raman_active": false, "kinetic_energy": "Lu 30%, O 27%, W 22%"}, {"frequency_cm-1": 127, "symmetry": "Au", "relative_intensity": 5, "raman_active": false, "kinetic_energy": "Cl 35%, Lu 29%, W 21%"}, {"frequency_cm-1": 145, "symmetry": "Ag", "relative_intensity": null, "raman_active": true, "kinetic_energy": "Lu 48%, O 28%, W 16%"}, {"frequency_cm-1": 151, "symmetry": "Au", "relative_intensity": 9, "raman_active": false, "kinetic_energy": "Lu 50%, W 22%, Cl 18%"}, {"frequency_cm-1": 167, "symmetry": "Au", "relative_intensity": 7, "raman_active": false, "kinetic_energy": "O 54%, Lu 23%, Cl 16%"}, {"frequency_cm-1": 167, "symmetry": "Ag", "relative_intensity": null, "raman_active": true, "kinetic_energy": "Lu 49%, W 35%"}, {"frequency_cm-1": 182, "symmetry": "Au", "relative_intensity": 13, "raman_active": false, "kinetic_energy": "Lu 37%, Cl 29%, O 25%"}, {"frequency_cm-1": 200, "symmetry": "Ag", "relative_intensity": null, "raman_active": true, "kinetic_energy": "Cl 51%, O 34%"}, {"frequency_cm-1": 200, "symmetry": "Au", "relative_intensity": 10, "raman_active": false, "kinetic_energy": "Cl 67%, O 21%"}, {"frequency_cm-1": 216, "symmetry": "Ag", "relative_intensity": null, "raman_active": true, "kinetic_energy": "O 70%", "motion": "turns WO₄ groups"}, {"frequency_cm-1": 226, "symmetry": "Au", "relative_intensity": 3, "raman_active": false, "kinetic_energy": "O 86%", "motion": "turns WO₄ groups"}, {"frequency_cm-1": 226, "symmetry": "Ag", "relative_intensity": null, "raman_active": true, "kinetic_energy": "O 43%, Cl 39%"}, {"frequency_cm-1": 232, "symmetry": "Ag", "relative_intensity": null, "raman_active": true, "kinetic_energy": "Cl 67%, O 23%"}, {"frequency_cm-1": 232, "symmetry": "Au", "relative_intensity": 1, "raman_active": false, "kinetic_energy": "O 78%", "motion": "turns WO₄ groups"}, {"frequency_cm-1": 270, "symmetry": "Au", "relative_intensity": 4, "raman_active": false, "kinetic_energy": "O 88%", "motion": "bends WO₄ groups"}, {"frequency_cm-1": 298, "symmetry": "Au", "relative_intensity": 4, "raman_active": false, "kinetic_energy": "O 92%", "motion": "bends WO₄ groups"}, {"frequency_cm-1": 299, "symmetry": "Ag", "relative_intensity": null, "raman_active": true, "kinetic_energy": "O 90%", "motion": "bends WO₄ groups"}, {"frequency_cm-1": 326, "symmetry": "Ag", "relative_intensity": null, "raman_active": true, "kinetic_energy": "O 95%", "motion": "bends WO₄ groups"}, {"frequency_cm-1": 329, "symmetry": "Au", "relative_intensity": 4, "raman_active": false, "kinetic_energy": "O 90%", "motion": "bends WO₄ groups"}, {"frequency_cm-1": 344, "symmetry": "Ag", "relative_intensity": null, "raman_active": true, "kinetic_energy": "O 93%", "motion": "bends WO₄ groups"}, {"frequency_cm-1": 361, "symmetry": "Au", "relative_intensity": 3, "raman_active": false, "kinetic_energy": "O 90%", "motion": "bends WO₄ groups"}, {"frequency_cm-1": 374, "symmetry": "Ag", "relative_intensity": null, "raman_active": true, "kinetic_energy": "O 94%", "motion": "bends WO₄ groups"}, {"frequency_cm-1": 413, "symmetry": "Ag", "relative_intensity": null, "raman_active": true, "kinetic_energy": "O 95%", "motion": "bends WO₄ groups"}, {"frequency_cm-1": 421, "symmetry": "Au", "relative_intensity": 11, "raman_active": false, "kinetic_energy": "O 92%", "motion": "bends WO₄ groups"}, {"frequency_cm-1": 747, "symmetry": "Au", "relative_intensity": 100, "raman_active": false, "kinetic_energy": "O 88%", "motion": "stretches W–O antisymmetrically"}, {"frequency_cm-1": 799, "symmetry": "Ag", "relative_intensity": null, "raman_active": true, "kinetic_energy": "O 90%", "motion": "stretches W–O antisymmetrically"}, {"frequency_cm-1": 839, "symmetry": "Ag", "relative_intensity": null, "raman_active": true, "kinetic_energy": "O 89%", "motion": "stretches W–O antisymmetrically"}, {"frequency_cm-1": 844, "symmetry": "Au", "relative_intensity": 98, "raman_active": false, "kinetic_energy": "O 89%", "motion": "stretches W–O antisymmetrically"}, {"frequency_cm-1": 868, "symmetry": "Ag", "relative_intensity": null, "raman_active": true, "kinetic_energy": "O 89%", "motion": "stretches W–O antisymmetrically"}, {"frequency_cm-1": 910, "symmetry": "Au", "relative_intensity": 100, "raman_active": false, "kinetic_energy": "O 91%", "motion": "stretches W–O antisymmetrically"}, {"frequency_cm-1": 993, "symmetry": "Au", "relative_intensity": 11, "raman_active": false, "kinetic_energy": "O 99%", "motion": "stretches W–O symmetrically"}, {"frequency_cm-1": 1000, "symmetry": "Ag", "relative_intensity": null, "raman_active": true, "kinetic_energy": "O 100%", "motion": "stretches W–O symmetrically"}]}, "ground_state": {"method": "r²SCAN", "program": "dft", "energy_above_hull_meV_per_atom": 0, "magnetic_order": "none"}, "notes_on_the_results": {"notes": ["The second strongest line, at 747 cm⁻¹, is 100% as strong as the strongest, so a small error could make them change places.", "The Born charges, as means over directions and each element's atoms, are 4.43 for Lu, 4.44 for W, −1.92 for O and −1.18 for Cl. A line's dipole needn't follow from the mean Born charges, since their principal values run from −4.08 to −0.71 for O and from −1.65 to −0.79 for Cl."]}, "run_times": {"this_property": ["r²SCAN DFPT Γ-point phonons, permittivity and Born charges with their ground state (14 atoms, 48 k-points, further k-points of its own for the field's response): 36 s on 16 vCPUs (AMD EPYC)."]}}